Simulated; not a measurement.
{"series": "Ions by the loss of H from SiH2(OH)ₙ, in the gas", "what_changes": "the number of OH ligands, n", "about": "These values are gathered from the members' own records, and the series may have further members that aren't given here. A pair of members is compared in the methods that have both. The methods disagree on it if two put it in opposite orders, each by more than any stated margin, and it's otherwise too close to tell if one is within that margin. Signs are counted likewise. A percentage is null where the mean size is within the margin. Agreement between methods doesn't show that they're right.", "quantities": [{"quantity": "the threshold at 0 K of dissociative attachment, with the electron on what is lost, in eV", "methods_and_checks": ["A threshold is the least energy that an electron has to bring for the parts at rest, with no barrier or resonance calculated, and a negative one means that the step gives out energy. Single points in PySCF, in a triple-zeta basis with diffuse functions (quadruple zeta for CCSD(T)), on ωB97X-D3(BJ) structures, with a shared spin–orbit shift and, unless the value is vertical, zero-point energy. A member may never have been made. Each ion has the lowest form that any start reached. Other isomers weren't searched for, and may lie lower. Thresholds of attachment aren't checked against measurements."], "members": [{"member": "e⁻ + SiH2 → SiH + H⁻", "ωB97M-V": 2.52, "PBE0-D3(BJ)": 2.5, "r²SCAN-D4": 2.43, "B2GP-PLYP-D3(BJ)": 2.63, "CCSD(T)": 2.52}, {"member": "e⁻ + SiH2(OH) → SiH(OH) + H⁻", "ωB97M-V": 1.46, "PBE0-D3(BJ)": 1.86, "r²SCAN-D4": 1.93, "B2GP-PLYP-D3(BJ)": 1.86, "CCSD(T)": 1.62}, {"member": "e⁻ + SiH2(OH)2 → SiH(OH)2 + H⁻", "ωB97M-V": 3.28, "PBE0-D3(BJ)": 3.22, "r²SCAN-D4": 3.12, "B2GP-PLYP-D3(BJ)": 3.44, "CCSD(T)": 3.33}], "agreement": {"margin": 0.05, "all methods": {"on_each_member's_sign": {"agree": 3, "disagree": 0}, "on_each_pair's_order": {"agree": 3, "disagree": 0}}, "PBE0-D3(BJ) against ωB97M-V": {"on_each_member's_sign": {"agree": 3, "disagree": 0}, "on_each_pair's_order": {"agree": 3, "disagree": 0}, "mean_difference": 0.107, "mean_absolute_difference_as_percent_of_the_mean_size": 6.6, "mean_absolute_difference_in_changes_between_members_as_percent_of_their_mean_size": 25.3}, "r²SCAN-D4 against ωB97M-V": {"on_each_member's_sign": {"agree": 3, "disagree": 0}, "on_each_pair's_order": {"agree": 3, "disagree": 0}, "mean_difference": 0.0733, "mean_absolute_difference_as_percent_of_the_mean_size": 9.9, "mean_absolute_difference_in_changes_between_members_as_percent_of_their_mean_size": 34.6}, "B2GP-PLYP-D3(BJ) against ωB97M-V": {"on_each_member's_sign": {"agree": 3, "disagree": 0}, "on_each_pair's_order": {"agree": 3, "disagree": 0}, "mean_difference": 0.223, "mean_absolute_difference_as_percent_of_the_mean_size": 9.2, "mean_absolute_difference_in_changes_between_members_as_percent_of_their_mean_size": 15.9}, "CCSD(T) against ωB97M-V": {"on_each_member's_sign": {"agree": 3, "disagree": 0}, "on_each_pair's_order": {"agree": 3, "disagree": 0}, "mean_difference": 0.07, "mean_absolute_difference_as_percent_of_the_mean_size": 2.9, "mean_absolute_difference_in_changes_between_members_as_percent_of_their_mean_size": 8.8}}}, {"quantity": "the threshold at 0 K of dissociative ionisation, in eV", "methods_and_checks": ["A threshold is the least energy that an electron has to bring for the parts at rest, with no barrier or resonance calculated, and a negative one means that the step gives out energy. Single points in PySCF, in a triple-zeta basis with diffuse functions (quadruple zeta for CCSD(T)), on ωB97X-D3(BJ) structures, with a shared spin–orbit shift and, unless the value is vertical, zero-point energy. A member may never have been made. Each ion has the lowest form that any start reached. Other isomers weren't searched for, and may lie lower. The check that follows covers only the members that are marked as within it. On 16 measured thresholds of dissociative ionisation (of halomethanes, three hydrides and three carbonyls), ωB97M-V is off by a mean of 0.25 eV (2.1%), which passes the limit of 3% that was set beforehand, as do its trends."], "members": [{"member": "e⁻ + SiH2 → SiH⁺ + H + 2 e⁻", "ωB97M-V": 11.01, "PBE0-D3(BJ)": 11.16, "r²SCAN-D4": 11.31, "B2GP-PLYP-D3(BJ)": 11.01, "CCSD(T)": 11.16}, {"member": "e⁻ + SiH2(OH) → SiH(OH)⁺ + H + 2 e⁻", "ωB97M-V": 10.93, "PBE0-D3(BJ)": 11.03, "r²SCAN-D4": 11.08, "B2GP-PLYP-D3(BJ)": 10.96, "CCSD(T)": 11.11}, {"member": "e⁻ + SiH2(OH)2 → SiH(OH)2⁺ + H + 2 e⁻", "ωB97M-V": 10.76, "PBE0-D3(BJ)": 10.75, "r²SCAN-D4": 10.79, "B2GP-PLYP-D3(BJ)": 10.73, "CCSD(T)": 10.87}], "agreement": {"margin": 0.05, "all methods": {"on_each_member's_sign": {"agree": 3, "disagree": 0}, "on_each_pair's_order": {"agree": 2, "disagree": 0, "too_close_to_tell": 1}}, "PBE0-D3(BJ) against ωB97M-V": {"on_each_member's_sign": {"agree": 3, "disagree": 0}, "on_each_pair's_order": {"agree": 3, "disagree": 0}, "mean_difference": 0.08, "mean_absolute_difference_as_percent_of_the_mean_size": 0.8, "mean_absolute_difference_in_changes_between_members_as_percent_of_their_mean_size": 64.0}, "r²SCAN-D4 against ωB97M-V": {"on_each_member's_sign": {"agree": 3, "disagree": 0}, "on_each_pair's_order": {"agree": 3, "disagree": 0}, "mean_difference": 0.16, "mean_absolute_difference_as_percent_of_the_mean_size": 1.5, "mean_absolute_difference_in_changes_between_members_as_percent_of_their_mean_size": 108.0}, "B2GP-PLYP-D3(BJ) against ωB97M-V": {"on_each_member's_sign": {"agree": 3, "disagree": 0}, "on_each_pair's_order": {"agree": 2, "disagree": 0, "too_close_to_tell": 1}, "mean_difference": 0.0, "mean_absolute_difference_as_percent_of_the_mean_size": 0.2, "mean_absolute_difference_in_changes_between_members_as_percent_of_their_mean_size": 24.0}, "CCSD(T) against ωB97M-V": {"on_each_member's_sign": {"agree": 3, "disagree": 0}, "on_each_pair's_order": {"agree": 2, "disagree": 0, "too_close_to_tell": 1}, "mean_difference": 0.147, "mean_absolute_difference_as_percent_of_the_mean_size": 1.3, "mean_absolute_difference_in_changes_between_members_as_percent_of_their_mean_size": 28.0}}}, {"quantity": "the threshold at 0 K of dissociative attachment, with the electron on what remains, in eV", "methods_and_checks": ["A threshold is the least energy that an electron has to bring for the parts at rest, with no barrier or resonance calculated, and a negative one means that the step gives out energy. Single points in PySCF, in a triple-zeta basis with diffuse functions (quadruple zeta for CCSD(T)), on ωB97X-D3(BJ) structures, with a shared spin–orbit shift and, unless the value is vertical, zero-point energy. A member may never have been made. Each ion has the lowest form that any start reached. Other isomers weren't searched for, and may lie lower. Thresholds of attachment aren't checked against measurements."], "members": [{"member": "e⁻ + SiH2 → SiH⁻ + H", "ωB97M-V": 2.15, "PBE0-D3(BJ)": 1.74, "r²SCAN-D4": 1.65, "B2GP-PLYP-D3(BJ)": 2.0, "CCSD(T)": 2.0}, {"member": "e⁻ + SiH2(OH) → SiH(OH)⁻ + H", "ωB97M-V": 2.0, "PBE0-D3(BJ)": 1.98, "r²SCAN-D4": 2.05, "B2GP-PLYP-D3(BJ)": 2.09, "CCSD(T)": 2.04}, {"member": "e⁻ + SiH2(OH)2 → SiH(OH)2⁻ + H", "ωB97M-V": 2.84, "PBE0-D3(BJ)": 2.81, "r²SCAN-D4": 2.89, "B2GP-PLYP-D3(BJ)": 2.93, "CCSD(T)": 2.91}], "agreement": {"margin": 0.05, "all methods": {"on_each_member's_sign": {"agree": 3, "disagree": 0}, "on_each_pair's_order": {"agree": 2, "disagree": 1}}, "PBE0-D3(BJ) against ωB97M-V": {"on_each_member's_sign": {"agree": 3, "disagree": 0}, "on_each_pair's_order": {"agree": 2, "disagree": 1}, "mean_difference": -0.153, "mean_absolute_difference_as_percent_of_the_mean_size": 6.6, "mean_absolute_difference_in_changes_between_members_as_percent_of_their_mean_size": 46.4}, "r²SCAN-D4 against ωB97M-V": {"on_each_member's_sign": {"agree": 3, "disagree": 0}, "on_each_pair's_order": {"agree": 2, "disagree": 1}, "mean_difference": -0.133, "mean_absolute_difference_as_percent_of_the_mean_size": 8.6, "mean_absolute_difference_in_changes_between_members_as_percent_of_their_mean_size": 65.5}, "B2GP-PLYP-D3(BJ) against ωB97M-V": {"on_each_member's_sign": {"agree": 3, "disagree": 0}, "on_each_pair's_order": {"agree": 2, "disagree": 1}, "mean_difference": 0.01, "mean_absolute_difference_as_percent_of_the_mean_size": 4.7, "mean_absolute_difference_in_changes_between_members_as_percent_of_their_mean_size": 28.6}, "CCSD(T) against ωB97M-V": {"on_each_member's_sign": {"agree": 3, "disagree": 0}, "on_each_pair's_order": {"agree": 2, "disagree": 0, "too_close_to_tell": 1}, "mean_difference": -0.0133, "mean_absolute_difference_as_percent_of_the_mean_size": 3.7, "mean_absolute_difference_in_changes_between_members_as_percent_of_their_mean_size": 26.2}}}]}